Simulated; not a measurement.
{"formula": "Nd2Tc2O7", "space_group": "Fd-3m", "property": "dielectric response", "method": {"name": "r²SCAN finite displacements for the vibrations and the Born charges, by forces and Berry phases, and HSE06 perturbation theory for the electronic permittivity, at 0 K, in its magnetic order and averaged over that order's domains", "program": "our DFT code", "known_error": "In our tests of this method on magnetic insulators in which HSE06 gave a value, most of them with a U, the electronic permittivity was typically 5% from the measured one (12 crystals, whose mean errors reached 10%), and the static one typically 7% (15, many measured at room temperature, whose mean errors reached 21%), but no tested crystal had 4f in the core or had a moment on a 4d or 5d metal."}, "notes": ["The indices and the reflectance, at normal incidence, hold well below the gap and above the vibrations, and the polarisability is by Clausius and Mossotti's relation.", "Tensors have x along a and y in the plane of a and b, and a Born tensor is that of the atom at its site's listed position, with a row for each direction of the field. An element's sites are numbered in the structure's order.", "The listed frequencies are harmonic, at Γ and transverse, with each degenerate set given once. Stability away from Γ wasn't calculated.", "The remaining notes are on the crystal's structure and ground state.", "Nd is calculated as trivalent, with its 4f electrons held in the core, so their moment and levels are left out. Its PAW file is pslibrary's, regenerated with an added f projector that was set by agreement with VASP.", "r²SCAN can choose the wrong magnetic order, or give one to a crystal that really has none."], "caution": "Some of these results are doubtful; see the notes after them.", "structure": {"origin_choice": 2, "cell": {"a": 10.449}, "sites": [["Nd", "16c", 0, 0, 0], ["Tc", "16d", 0.5, 0.5, 0.5], ["O", "8a", 0.125, 0.125, 0.125], ["O", "48f", 0.42, 0.125, 0.125]], "relaxed_in": "r²SCAN", "starting_structure": "a calculated one from the Materials Project"}, "values": {"static_permittivity": 20.6, "electronic_permittivity": 5.35, "ionic_permittivity": 15.2, "refractive_index": 2.31, "principal_refractive_indices": [2.313, 2.313, 2.313], "birefringence": 0.0, "reflectance_below_the_gap": 0.157, "electronic_polarisability_Å3_per_formula_unit": 20.2, "static_permittivity_tensor": [[20.6, 0, 0], [0, 20.6, 0], [0, 0, 20.6]], "electronic_permittivity_tensor": [[5.35, 0, 0], [0, 5.35, 0], [0, 0, 5.35]], "born_charges_e": [{"site": "Nd", "mean": 4.14, "tensor": [[4.14, 0.1, 0.1], [0.1, 4.14, 0.1], [0.1, 0.1, 4.14]]}, {"site": "Tc", "mean": 5.4, "tensor": [[5.4, -0.32, -0.32], [-0.32, 5.4, -0.32], [-0.32, -0.32, 5.4]]}, {"site": "O1", "mean": -2.84}, {"site": "O2", "mean": -2.71, "tensor": [[-2.15, 0, 0], [0, -2.98, -1.39], [0, -1.39, -2.98]]}], "infrared_active_frequencies_cm-1": [111, 140, 232, 304, 380, 435, 496], "permittivity_that_each_adds": [4.11, 1.28, 1.28, 0.02, 6.43, 0.07, 2.06], "other_optical_frequencies_cm-1": [49, 96, 178, 205, 257, 259, 295, 305, 316, 340, 375, 408, 416, 479, 551, 572, 595, 706], "highest_polar_longitudinal_frequency_cm-1": 691}, "ground_state": {"method": "r²SCAN", "program": "our DFT code", "energy_above_hull_meV_per_atom": 0, "magnetic_order_without_4f_moments": "antiferromagnetic"}, "notes_on_the_results": {"notes": ["Perturbation theory here doesn't take r²SCAN with spin, so the electronic permittivity is HSE06's, on the same structure. The field's k-mesh was a little too coarse. So HSE06's response is corrected by half of the change that PBEsol+U shows from that mesh to a converged one, since HSE06's electronic permittivity changed by about that share in our tests. Uncorrected, the mean electronic permittivity is 5.27.", "Of the 15.2 that the ions add to the mean permittivity, 6.43 comes from the vibration at 380 cm⁻¹ (kinetic energy 55% O and 38% Tc), 4.11 from that at 111 cm⁻¹ (45% Tc, 44% Nd and 11% O) and 2.06 from that at 496 cm⁻¹ (90% O). The polar vibrations' mean frequency, weighted by what each adds and taken over inverse squares, is 179 cm⁻¹.", "The lowest optical vibration's kinetic energy is 99% Nd, and the highest one's 100% O.", "Where the gap without exact exchange is narrow or closed, as it is here, HSE06's electronic permittivity can be far off.", "The structure's symmetry forbids piezoelectricity.", "A comparison in PBEsol, with a U of 3.5 eV on Tc, on the crystal relaxed again, gave no result. One of its runs stopped before its end. That relaxation, and any run in PBEsol with phonons or Berry phases, count in this record's times, but not in its values.", "The remaining notes are on the crystal's structure and ground state.", "In its magnetic order, a distortion shifts atoms by up to 0.03 Å, which is averaged out in the structure that is given.", "Without a U, the gap in r²SCAN of a compound with moments on an open d shell can be several times too narrow."]}, "run_times": {"this_property": ["Our DFT code, r²SCAN finite-difference Γ-point phonons with their ground state (44 atoms, 36 k-points, spin-polarised): 24 min on 16 vCPUs (AMD EPYC).", "Our DFT code, r²SCAN single point with Berry-phase polarisation, 18 runs (44 atoms, 48 k-points, spin-polarised): 37 s to 2.8 min each on 16 vCPUs, summing to 33 min.", "Our DFT code, HSE06 single point (44 atoms, 8 k-points, spin-polarised): 5.0 min on 16 vCPUs (AMD EPYC).", "Our DFT code, HSE06 DFPT permittivity and Born charges with their ground state (44 atoms, 8 k-points, spin-polarised): 52 min on 32 vCPUs (Intel Xeon).", "Our DFT code, PBEsol+U single point (44 atoms, 3×3×3 k-mesh, spin-polarised): 51 s on 4 vCPUs (AMD EPYC).", "Our DFT code, PBEsol+U single point, 2 runs (44 atoms, 64 k-points, spin-polarised): 32 to 47 s each on 16 vCPUs.", "Our DFT code, PBEsol+U single point with band energies, 4 runs (44 atoms, 64 k-points, spin-polarised): from 42 s (bands at 6 k-points) to 3.3 min (bands at 29 k-points) on 16 vCPUs, summing to 6.9 min.", "Our DFT code, PBEsol+U DFPT permittivity and Born charges with their ground state (44 atoms, 8 k-points, spin-polarised): 5.6 min on 16 vCPUs (Intel Xeon).", "Our DFT code, PBEsol+U DFPT permittivity and Born charges with their ground state (44 atoms, 36 k-points, 144-point k-mesh for the field's response in a reduced basis, spin-polarised): 16 min on 32 vCPUs (Intel Xeon).", "Our DFT code, PBEsol+U relaxation (44 atoms, 3×3×3 k-mesh, spin-polarised, 8 steps): 2.0 min on 16 vCPUs (AMD EPYC).", "Our DFT code, PBEsol+U DFPT Γ-point phonons, permittivity and Born charges with their ground state, unfinished (44 atoms, 36 k-points, spin-polarised): 75 min on 16 vCPUs (AMD EPYC).", "Together these used 77 vCPU-hours."]}}